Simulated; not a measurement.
{"formula": "MgSnN2", "space_group": "I-42d", "property": "doping limits", "method": {"name": "r²SCAN supercells of the charged native defects, at one k-point, corrected for their size, and set against HSE06's band edges", "program": "VASP 6.6.1, with our DFT code for the band edges and the permittivity, and pydefect 0.10.1 for the correction", "known_error": "Where two crystals' limits differed by 0.75 eV or more, the one with the lower value had reached the higher measured carrier density in 26 of 26 p-type pairs, mostly against three oxides, and 36 of 47 n-type ones, and in wide gaps the limits can be too hopeful by 0.7 eV or more."}, "notes": ["The limits are from vacancies of Mg, Sn and N; interstitial Mg, Sn and N; the antisites N on Mg, N on Sn, Mg on N, Sn on N, Sn on Mg and Mg on Sn. Net charges are in brackets, with any spin. With its electrons paired, each is taken at its usual charges, or, if it has none, at growing charges of both signs, up to one that is too great for it, and beyond 4 only as far as its ions' full charges lead. Unpaired electrons are tried where one of those states has a level for them. A listed state needn't be the defect's stable one anywhere in the gap, and at a high charge may include carriers that the host traps beside it. The supercell has 64 atoms, and its images lie 9.7 Å apart. There, at one mean-value k-point, away from Γ, VASP relaxed 104 defect structures with PBEsol, and then, with r²SCAN, each defect's best at each charge that it held. A relaxation stops, often at its first step in the second functional, once it is predicted to gain under 4 meV more in the first or 8 meV in the second, and that gain is counted. One that runs out of steps may have up to 50 meV left. The size correction (after Kumagai and Oba) uses a static permittivity of 9.3 to 10.2 by axis.", "A limit is the Fermi level at which the first of these native defects costs nothing, and says nothing of whether a dopant dissolves or is shallow.", "The remaining notes are on the crystal's structure and ground state.", "The gap in r²SCAN is typically 20 to 30% too narrow, by our tests."], "values": {"host_band_gap_eV": 2.18, "p_type_limit_above_valence_band_eV": 1.29, "n_type_limit_below_conduction_band_eV": -0.77, "growth_for_these_limits": "the one that needs the least gas"}, "structure": {"cell": {"a": 4.83, "c": 9.564}, "sites": [["Mg", "4a", 0, 0, 0], ["Sn", "4b", 0, 0, 0.5], ["N", "8d", 0.254, 0.25, 0.125]], "relaxed_in": "r²SCAN", "starting_structure": "a calculated one from the Open Quantum Materials Database"}, "ground_state": {"method": "r²SCAN", "program": "our DFT code", "energy_above_hull_meV_per_atom": 21, "magnetic_order": "none"}, "notes_on_the_results": {"notes": ["Aligned by the mean electrostatic potential, HSE06's valence-band top lies 0.54 eV below r²SCAN's, and its conduction-band bottom 0.12 eV above r²SCAN's, whose gap is 1.51 eV with the supercell's settings. These values leave out spin–orbit coupling, which hardly changes the ground state's gap. The chemical potentials are bounded by the crystal's competing phases, calculated in our DFT code with r²SCAN at 0 K, and by N₂ at 1000 K and 1 bar, with free energies from CODATA and the NIST-JANAF tables. Any lower form of its own formula is ignored.", "p-type limit: 1.29 eV, counted from the valence-band top into the gap. With the Fermi level there, Sn on Mg (2+) costs nothing. This is with chemical potentials, counted from the elements at 0 K, of −1.35 eV for Mg, 0.00 eV for Sn and −0.29 eV for N, in equilibrium with elemental Sn and solid Mg₃N₂ from the Materials Project. By these energies the crystal can't form from N₂ at 1000 K and 1 bar (−1.03 eV for N), so the growth that needs the least of that gas is taken, whether or not it is the best. For p-type doping it is usually the worst.", "In that growth, with the Fermi level at the valence-band top, the formation energies, in the order in which the donors would pin it, are −2.57 eV for Sn on Mg (2+), −1.18 eV for interstitial Mg (2+), −1.59 eV for interstitial Sn (4+), −0.36 eV for the N vacancy (+), −0.61 eV for the N vacancy (2+, spin 1/2), −0.61 eV for the N vacancy (3+), −0.54 eV for Sn on N (4+, spin 1/2), −0.22 eV for Mg on N (3+), −0.03 eV for interstitial Sn (3+, spin 1/2), 0.24 eV for Mg on N (4+, spin 1/2), 0.82 eV for Sn on N (5+), 1.04 eV for Mg on N (5+), 1.69 eV for Sn on N (3+), 1.75 eV for interstitial N (3+), 1.20 eV for Mg on N (2+, spin 1/2), 1.51 eV for interstitial N (2+, spin 1/2), 1.88 eV for interstitial Sn (2+), 4.27 eV for N on Mg (4+, spin 1/2), 2.75 eV for Sn on N (2+, spin 1/2), 4.27 eV for N on Mg (3+), 4.05 eV for N on Sn (2+, spin 1/2), 2.04 eV for interstitial N (+, spin 1), 4.31 eV for N on Mg (2+, spin 1/2), 3.10 eV for Mg on N (+), 3.96 eV for Sn on N (+), 5.57 eV for N on Sn (+) and 5.68 eV for N on Mg (+). Where a defect costs more at a greater charge, by these energies it never takes that charge with the Fermi level in the gap. Sn on Mg (2+) has 4 N at 2.09 Å, where Mg had 4 N at 2.10 Å.", "n-type limit: −0.77 eV, counted from the conduction-band bottom into the gap, and so inside the band. Only with the Fermi level there would Mg on Sn (2−) cost nothing. This is in the same growth.", "In that growth, with the Fermi level at the conduction-band bottom, the formation energies, in the order in which the acceptors would pin it, are 1.54 eV for Mg on Sn (2−), 4.57 eV for the Mg vacancy (2−), 9.29 eV for the Sn vacancy (4−), 2.40 eV for the N vacancy (−), 8.08 eV for interstitial N (3−), 2.84 eV for Mg on Sn (−, spin 1/2), 8.85 eV for N on Sn (3−), 9.24 eV for N on Mg (3−), 6.63 eV for interstitial N (2−, spin 1/2), 7.41 eV for N on Mg (2−, spin 1/2), 8.02 eV for N on Sn (2−, spin 1/2), 4.31 eV for interstitial N (−), 4.98 eV for the Mg vacancy (−, spin 1/2), 6.03 eV for Sn on N (−), 7.37 eV for N on Mg (−) and 7.78 eV for N on Sn (−). Where a defect costs more at a greater charge, by these energies it never takes that charge with the Fermi level in the gap. For the Sn vacancy (3−) there is only a rough estimate from PBEsol, by which it would pin the Fermi level later. Mg on Sn (2−) has 4 N at 2.08 Å, where Sn had 4 N at 2.07 Å.", "N on Sn (3+), Sn on N (7+) and Sn on N (6+) are left out, since each doesn't hold that charge here, and takes electrons from the valence band or from distant atoms. The N vacancy (3−), the N vacancy (2−), N on Mg (5−), N on Mg (4−), N on Sn (5−), N on Sn (4−), Mg on N (−), Sn on N (3−) and Sn on N (2−) are left out, since each doesn't hold that charge here, and gives electrons to the conduction band or to distant atoms. Whether a defect holds a charge was tested only in PBEsol or r²SCAN, so a state that is left out might be held with the Fermi level between r²SCAN's band edge and HSE06's. The n-type limit lies beyond r²SCAN's own band edge, so such a state could pin the Fermi level sooner. A hole or an electron in a wide orbital that is made of a band's own states is taken to move with that band's edge from r²SCAN to HSE06. The formation energies above include that change, which is 0.24 eV for interstitial Sn (2+), 0.12 eV for interstitial Sn (3+, spin 1/2), 0.24 eV for N on Mg (3−) and 0.54 eV for Mg on Sn (−, spin 1/2). Far inside a band, a charge state that wasn't calculated can form first. So may one that the defect doesn't hold at the band's edge. Such a limit can therefore be too hopeful, by up to about 1 eV.", "The remaining notes are on the crystal's structure and ground state.", "The crystal lies 21 meV per atom above another structure of this formula, one from the Materials Project in space group Pna2_1."]}, "run_times": {"this_property": ["Our DFT code, HSE06 single point (8 atoms, 147 k-points): 7.6 min on 16 vCPUs (AMD EPYC).", "Our DFT code, r²SCAN single point with band energies (8 atoms, 6×6×6 k-mesh, bands at 4 k-points): 8 s on 4 vCPUs (AMD EPYC).", "Our DFT code, r²SCAN DFPT Γ-point phonons, permittivity and Born charges with their ground state (8 atoms, 200 k-points, further k-points of its own for the field's response): 28 s on 16 vCPUs (AMD EPYC).", "pydefect, finite-size charge corrections, 150 runs: 2 to 4 s each on 4 vCPUs, summing to 5.5 min.", "Its runs, timed or not, include those on the perfect crystal, and any on an element, but not those behind its hull of competing phases."]}}